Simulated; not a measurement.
{"formula": "Mg2Al2Se3S2", "space_group": "P-3m1", "property": "band gap under pressure", "method": {"name": "r²SCAN+rVV10, from cells of slightly less and more volume with the shape and atoms relaxed, at 0 K", "program": "dft", "known_error": "In our tests of r²SCAN on nine mostly stiff crystals without moments, the gap's dE/d ln V was on average 1.0 eV from the measured one and its dE/dP 7 meV per GPa, though a soft crystal's error per GPa can be many times that."}, "notes": ["Its molecules, chains or layers are only weakly bound to one another, so the modulus, and any slope per GPa, is rough.", "The remaining notes are on the crystal's structure and ground state.", "The gap in r²SCAN+rVV10 is typically 20 to 30% too narrow, by our tests."], "caution": "Some of these results are doubtful; see the notes after them.", "values": {"gap_slope_with_pressure_meV_per_GPa": null, "gap_slope_with_log_volume_eV": null, "least_direct_gap_slope_with_log_volume_eV": null, "hydrostatic_bulk_modulus_GPa": 38.4}, "structure": {"cell": {"a": 3.814, "c": 15.684}, "sites": [["Mg", "2d", "1/3", "2/3", 0.1021], ["Al", "2d", "1/3", "2/3", 0.6762], ["Se", "1a", 0, 0, 0], ["Se", "2d", "1/3", "2/3", 0.3925], ["S", "2d", "1/3", "2/3", 0.8142]], "relaxed_in": "r²SCAN+rVV10", "starting_structure": "a calculated one, made by putting other elements into a structure from the Materials Project or the Crystallography Open Database and relaxing it with the learned potential PET-OMat"}, "ground_state": {"method": "r²SCAN+rVV10", "program": "dft", "energy_above_hull_meV_per_atom": 1, "band_gap_eV": 2.03, "magnetic_order": "none"}, "notes_on_the_results": {"notes": ["With 2% less and more volume (steps of 0.02 in ln V), and the shape and atoms relaxed, the pressure changes by +0.88 and −0.66 GPa, which is a bulk modulus of 38.4 GPa. Each 1% of volume changes a by 0.21% and c by 0.59%.", "The r²SCAN+rVV10 gap changes by −14 meV when squeezed and by −11 meV when stretched. Those make no single slope. The squeezed side alone gives a dE/d ln V of 0.68 eV and the stretched side −0.55, and neither counts as a result.", "The least direct gap changes by +76 meV when squeezed and by −64 meV when stretched. Those make no single slope. The squeezed side alone gives a dE/d ln V of −3.82 eV and the stretched side −3.22, and neither counts as a result."]}, "run_times": {"this_property": ["r²SCAN+rVV10 relaxation in a fixed cell, 7 runs (9 atoms, 225 k-points): from 7 s (2 steps) to 17 s (5 steps) on 16 vCPUs (AMD EPYC), summing to 78 s.", "r²SCAN+rVV10 single point with band energies, 3 runs (9 atoms, 72 k-points): from 11 s (bands at 34 k-points) to 13 s (bands at 33 k-points) on 4 vCPUs (AMD EPYC), summing to 37 s.", "Together these used 23 vCPU-minutes."]}}